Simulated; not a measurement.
{"formula": "Zr2Ga", "space_group": "P6_3/mmc", "property": "orbital make-up of the electronic states", "method": {"name": "r²SCAN, with Löwdin's projections of the states", "program": "our DFT code", "known_error": "In our tests on 61 crystals, our DFT code and VASP agreed within 0.05 eV on a centre and 1 point on a share nine times in ten, but another choice of orbitals often changes a share by 10 to 60% of itself, and typically moves a centre by 0.1 eV, or by 0.3 for an early metal's d and 0.7 for a metal's p."}, "notes": ["Our DFT code projects the states on free atoms' orbitals, made orthogonal by Löwdin's method, and our own script averages over energy, so counts and shares are approximate.", "A shell's centre is the mean energy of the middle 80% of its filled states, over all its element's atoms, and its marks are the means around their 10% and 90% points. Its count includes its share of the bonds, so a formally empty shell has one too.", "Energies are from the Fermi level, and states are counted down to −17 eV. A shell may have gaps between its marks, so its centre is a mean and needn't be a level. Weight in a distant band can pull a mark far out, and the centre too.", "Densities of states are of both spins, and are converged to about 5%, except beside narrow peaks and in dips. Those at the Fermi level are averaged over about 0.1 eV, so beside a steep edge they take in its tail.", "The rest of the states lies in shells that aren't named, such as most elements' outer s, or in no orbital, as between the atoms. Most metals' empty p shells aren't projected on, so their neighbours' counts and shares take in part of that weight."], "structure": {"cell": {"a": 4.861, "c": 5.853}, "sites": [["Zr", "2a", 0, 0, 0], ["Zr", "2c", "1/3", "2/3", 0.25], ["Ga", "2d", "1/3", "2/3", 0.75]], "relaxed_in": "r²SCAN", "starting_structure": "a calculated one from the Alexandria database"}, "values": {"filled_shells": {"Zr 4d": {"electrons_per_atom": 3.1, "centre_eV": -1.42, "lower_mark_eV": -4.3, "upper_mark_eV": -0.2}, "Ga 4s": {"electrons_per_atom": 1.1, "centre_eV": -6.55, "lower_mark_eV": -7.4, "upper_mark_eV": -4.6}, "Ga 4p": {"electrons_per_atom": 2.4, "centre_eV": -2.09, "lower_mark_eV": -3.7, "upper_mark_eV": -0.7}}, "states_at_the_fermi_level_per_eV_per_atom": 0.94, "mean_states_per_eV_per_atom_in_ranges_from_the_fermi_level": {"−1.5 to 0 eV": 0.99, "−0.3 to 0 eV": 0.91, "0 to 0.3 eV": 0.82, "0 to 1.5 eV": 0.61}, "shares_at_the_fermi_level_percent": {"Zr 4d": 87, "Ga 4p": 8, "Ga 4s": 1, "the rest": 5}, "states_at_the_fermi_level_per_eV_per_atom_of_its_element": {"Zr 4d": 1.22, "Ga 4s": 0.026, "Ga 4p": 0.21}}, "ground_state": {"method": "r²SCAN", "program": "our DFT code", "energy_above_hull_meV_per_atom": 40, "magnetic_order": "none"}, "notes_on_the_results": {"notes": ["Within 1.5 eV of the Fermi level the density of states, per eV and atom and averaged over about 0.1 eV, is highest (1.59) at −0.60 eV. It stays above half of that from −0.83 to +0.18 eV. Within 1.5 eV of the Fermi level it is lowest (0.19) at +0.55 eV.", "The remaining notes are on the crystal's structure and ground state.", "The crystal lies 40 meV per atom above another structure of this formula, a measured one (COD 1524521) in space group I4/mcm."]}, "run_times": {"this_property": ["Our DFT code, r²SCAN single point with density of states (6 atoms, 486 k-points, 2,816-point k-mesh for the density of states): 45 s on 4 vCPUs (Intel Xeon)."]}}